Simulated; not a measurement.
{"formula": "Ti3Sb", "space_group": "Pm-3n", "property": "dilute substitutional solute", "of": {"solute": "Cu"}, "method": {"name": "r²SCAN supercell, relaxed in a fixed cell and corrected for its strain", "program": "dft", "known_error": "In pure non-magnetic metals, plain r²SCAN missed 22 measured heats of solution by 0.13 eV on average and up to 0.5, 32 changes of volume by 0.6 Å³ and up to 3.8, with transition metals' the worst, and 18 bindings with a vacancy by 0.07 eV and up to 0.2, and all three heats at saturation were 0.3 to 0.7 eV too high; no compound was checked; no magnet was checked in this functional."}, "notes": ["One atom of Cu took the place of one of Sb or Ti in a ferromagnetic supercell of 64 atoms that repeats every 10.5 Å, and the atoms were relaxed in the fixed cell. Each of two unlike sites was calculated.", "The values leave out spin–orbit coupling.", "The remaining notes are on the crystal's structure and ground state.", "r²SCAN can give a metal moments that are too large, or that the real one lacks, and can choose the wrong order."], "caution": "The crystal's structure or ground state is in some doubt; see the notes after the results.", "structure": {"cell": {"a": 5.227}, "sites": [["Ti", "6c", 0.25, 0, 0.5], ["Sb", "2a", 0, 0, 0]], "relaxed_in": "r²SCAN", "starting_structure": "a measured one from the Crystallography Open Database"}, "values": {"replaces": "Sb", "heat_of_solution_from_its_element_eV": 0.3, "chemical_potential_of_the_replaced_atom_for_that_heat_from_its_element_eV": -1.78, "heat_of_solution_at_saturation_eV": 0.65, "change_of_volume_Å3_per_solute_atom": -5.3, "solute_moment_μB": 0.1}, "ground_state": {"method": "r²SCAN", "program": "dft", "energy_above_hull_meV_per_atom": 0, "magnetic_order": "ferromagnetic"}, "notes_on_the_results": {"notes": ["Its heat of solution on Sb is 0.30 eV, counted from fcc Cu (space group Fm-3m). That is for the growth of the host that favours the solute most, with a chemical potential, counted from the element at 0 K, of −1.78 eV for Sb, in equilibrium with elemental Ti. The heat would be 0.95 eV on Ti, in the growth that favours each. So those differences needn't be site preferences. The Cu prefers the site of Sb to that of Ti by 0.77 eV where the host is grown poorest in Sb, and the site of Sb to that of Ti by 0.28 eV where it is poorest in Ti. At saturation the heat on Sb is 0.65 eV, with chemical potentials, counted from the elements at 0 K, of −0.35 eV for Cu and −1.78 eV for Sb, in equilibrium with elemental Ti and solid Ti₂Cu from the Materials Project. The higher the heat at saturation, the less dissolves.", "With the Cu on Sb, relaxing moves the nearest atoms: 12 Ti by 0.08 Å inwards. The Cu stays on the site, and as nearest neighbours has 12 Ti at 2.84 Å. By the cell's stress and the host's bulk modulus, each atom of Cu would shrink the crystal by 5.3 Å³, or 30% of a mean atom's volume. The Cu has a moment of 0.11 μB, along the host's. It changes the crystal's net moment by +2.47 μB.", "On Ti the Cu would change the volume by −6.2 Å³, has next to no moment, and has 2 Ti at 2.61 Å and 4 Sb at 2.94 Å.", "No site between the atoms was calculated. Each cell was relaxed again after the Cu had been pushed 0.3 Å off its place, so that no symmetry could hold it. That gained no more than 0.02 eV. A lower form may still have been missed. Zero-point motion and the entropy of vibrations are left out.", "The remaining notes are on the crystal's structure and ground state.", "Learned potentials relaxed some other structures of this formula and put them higher, and DFT didn't calculate them, so one may still be lower."]}, "run_times": {"this_property": ["Choice of a supercell: 3 s on 16 vCPUs (AMD EPYC).", "r²SCAN single point, 3 runs (8 atoms, 1,024 k-points, spin-polarised): 25 to 29 s each on 4 vCPUs (AMD EPYC), summing to 80 s.", "r²SCAN single point, 6 runs (64 atoms, spin-polarised): from 52 s (3×3×3 k-mesh) to 5.8 min (128 k-points) on 16 vCPUs (AMD EPYC), summing to 14 min.", "r²SCAN relaxation in a fixed cell, 6 runs (64 atoms, 3×3×3 k-mesh, spin-polarised): from 43 s (3 steps) to 7.1 min (5 steps) on 16 vCPUs (AMD EPYC), summing to 21 min.", "Together these used 9.4 vCPU-hours.", "Its runs, timed or not, include those on the perfect crystal, but not any shared ones behind its elements' energies and its competing phases."]}}